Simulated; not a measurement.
{"formula": "MgZnO2", "space_group": "R-3m", "property": "point defect", "of": {"defect": "interstitial Zn"}, "method": {"name": "r²SCAN supercell at one k-point, searched from several starting structures in PBEsol, relaxed in VASP, given its energies by single points in our DFT code, corrected for its size, and set against HSE06's band edges", "program": "VASP 6.6.1 for the supercells' structures, with our DFT code for their energies, our DFT code for the band edges and the permittivity, and pydefect 0.10.1 for the correction", "known_error": "This sort of defect wasn't checked systematically, but donors' levels deeper than 0.1 eV were 0.4 eV from measured ones on average, and anion vacancies' 0.6 eV; formation energies were 0.5 eV off for Schottky and Frenkel pairs, nearly all in halides, and a like calculation of neutral oxygen vacancies was 0.8 eV off. All those tests but the oxygen vacancies' had VASP's energies for the supercells, and not our DFT code's. The cells weren't relaxed again in our DFT code, which would usually change the energies only slightly."}, "notes": ["Charges from +2 to 0 were calculated, in a supercell of 80 atoms whose images lie 9.9 Å apart. There, at one mean-value k-point, away from Γ, VASP relaxed six defect structures with PBEsol, and then, with r²SCAN, the best at each charge that the defect held. A relaxation stops, often at its first step in the second functional, once it is predicted to gain under 4 meV more in the first or 8 meV in the second, and that gain is counted. One that runs out of steps may have up to 50 meV left. The size correction (after Kumagai and Oba) uses a static permittivity of 14.0 to 16.5 by axis.", "Only its likeliest places were calculated, so a lower one may have been missed. Only the nearest neighbours are listed, so longer bonds may be left out. HSE06 often makes so wide a gap too narrow, by a few tenths of an eV or, in the widest, by over 2 eV, so levels may lie further from one edge or both than is given, and one just inside the true gap may be missed. The edges' error also passes into the formation energies of charged states, and of those with a shallow or localised carrier.", "The remaining notes are on the crystal's structure and ground state.", "The gap in r²SCAN is typically 20 to 30% too narrow, by our tests."], "caution": "Some of these results are doubtful; see the notes after them.", "values": {"host_band_gap_eV": 4.47, "stable_charges": [2, 1], "further_charges_may_be_stable": true, "transition_levels": [{"charges": "+2/+1", "above_valence_band_eV": null, "below_conduction_band_eV": null}], "formation_energy_with_fermi_level_at_valence_band_top_eV": {"+2": -1.39, "+1": null}, "formation_energy_with_fermi_level_in_mid_gap_eV": 3.08, "growth_for_these_energies": {"favours_the_defect": "most", "chemical_potentials_from_elements_at_0_K_eV": {"Zn": 0.0}, "in_equilibrium_with": ["the phases into which the crystal would decompose, in its place", "elemental Zn"]}, "opposite_growth": {"chemical_potentials_from_elements_at_0_K_eV": {"Zn": -2.17}, "in_equilibrium_with": ["the phases into which the crystal would decompose, in its place", "O₂ gas at 1000 K and 1 bar", "solid ZnO from the Materials Project"], "adds_to_formation_energy_eV": 2.17}, "unpaired_electrons": {"+2": 0, "+1": 1}}, "structure": {"cell": {"a": 3.001, "c": 14.626}, "sites": [["Mg", "3a", 0, 0, 0], ["Zn", "3b", 0, 0, 0.5], ["O", "6c", 0, 0, 0.2523]], "relaxed_in": "r²SCAN", "starting_structure": "a calculated one from the Alexandria database"}, "ground_state": {"method": "r²SCAN", "program": "our DFT code", "energy_above_hull_meV_per_atom": 50, "magnetic_order": "none"}, "notes_on_the_results": {"notes": ["Aligned by the mean electrostatic potential, HSE06's valence-band top lies 0.92 eV below r²SCAN's, and its conduction-band bottom 0.19 eV above r²SCAN's, whose gap is 3.36 eV with the supercell's settings. Unless it is said below, a deep level stays put while those edges move, so its depth changes by that edge's shift.", "The formation energies and levels are from single points in our DFT code with r²SCAN, at the same k-point, on the structures that VASP relaxed: the perfect cell's and the defect's at charges of +2, +1 and 0, and also as the trapped electron distorts it. The elements' energies are our DFT code's too, as the chemical potentials are. The structures, the spins, the orbitals that decide which states count, the band masses and the relaxation that follows a capture are VASP's. So are r²SCAN's own gap and band edges above.", "It isn't known whether the defect can turn negative.", "At a charge of +2, it has 4 O at 1.83 to 2.00 Å. At a charge of +1 the defect has the localised electron. It is shared by two Zn, which close from 2.31 to 2.18 Å and hold 25% and 21% of its orbital.", "These energies put the crystal 50 meV per atom above its competing phases of other formulas, so it is taken as level with them, which narrows the chemical potentials' range or fixes them.", "The following capture's numbers are only for information, and aren't settled, since the energy of one of its two charges isn't. At a charge of +1 the defect can capture a hole from the valence-band top, which frees 3.66 eV. The atoms then move, by 4.7 amu^½ Å in mass-weighted distance, and give 1.22 eV to phonons, so the emission peaks at 2.45 eV. Of that relaxation, 0.42 eV is the correction for the cell's size, mostly for the ions' polarisation beyond it. The motion and its forces are only those within the cell. By the forces that set off that motion, the phonons' mean energy is 66 meV, and so the Huang–Rhys factor is 18. That makes the band 0.67 eV wide at half its height in the cold, and 0.72 eV at 300 K. The two states' parabolas cross 1.2 eV up, which is the classical barrier to capture without light. Any error in HSE06's gap passes into these energies.", "These further numbers aren't settled. A state at a charge of 0 isn't counted, since this method can't put a further, loosely held electron on the same footing as the trapped first one. If it is counted, then by r²SCAN's own states, at +2, +1 and 0, without the trapped one, (+1/0) lies 0.19 eV inside the conduction band. A carrier in a wide orbital is counted from its band edge there, and moves with it from r²SCAN to HSE06. The energy of so spread an electron depends on the cell. At its one k-point, the perfect crystal's lowest empty level lies 0.76 eV above the conduction-band bottom.", "At a charge of +1 the electron is loosely trapped. In our tests such ones came out up to 1.1 eV deeper than in HSE06, so that charge's energy and levels aren't settled. Whether a charge more negative than +1 is stable isn't known, since that turns on an energy that this method can't give.", "These numbers aren't settled, and are only for information. With the Fermi level at the valence-band top, the formation energy came out at 2.28 eV at a charge of +1 and 6.73 eV or less at 0. A bound isn't a run's energy, but that of the next charge with a weakly bound carrier added. A localised carrier's energy is from an orbital of the distorted cell without it, and moves with its band edge from r²SCAN to HSE06. Counted from the valence-band top, the runs put the level (+2/+1) at 3.67 eV.", "O₂ is taken as no richer than at 1000 K and 1 bar, and all else is at 0 K. With the Fermi level less than 0.69 eV above the valence-band top its energy is below zero, so it would form until it had pushed the Fermi level back. No growth is in equilibrium with so unstable a crystal. Its own atoms' chemical potentials are on average 0.05 eV higher than those that are used, and one element's may be many times that, which would shift the formation energies, but not the levels."]}, "run_times": {"this_property": ["Our DFT code, r²SCAN single point, 6 runs: from 5 s (4 atoms, 256 k-points) to 35 s (81 atoms, 1 k-point, spin-polarised, charged cell) on 4 vCPUs, summing to 1.8 min.", "Our DFT code, HSE06 single point with band energies (4 atoms, 196 k-points, bands at 2 k-points): 9 s on 16 vCPUs (AMD EPYC).", "Our DFT code, r²SCAN single point with band energies, 2 runs (4 atoms, 500 k-points): 2 s (bands at 30 k-points) and 3 s (bands at 4 k-points) on 4 vCPUs.", "Our DFT code, r²SCAN DFPT Γ-point phonons, permittivity and Born charges with their ground state (4 atoms, 256 k-points, further k-points of its own for the field's response): 10 s on 4 vCPUs (AMD EPYC).", "pydefect, finite-size charge corrections, 12 runs: 2 to 5 s each on 4 vCPUs, summing to 32 s.", "Its runs, timed or not, include those on the perfect crystal, and any on an element, but not those behind its hull of competing phases."]}}